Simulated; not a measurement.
{"material": "amorphous SiO₂/largely crystalline HfO₂ with an oxide layer of 75% Al and 25% Gd", "family": "dipole layers between amorphous silica and largely crystalline hafnia", "design": {"dopant": "Al", "codopant": "Gd", "share": 25}, "added_cations_1e14_per_cm2": {"Al": 5.44, "Gd": 1.81}, "method": "Learned potentials made this structure. NEP89 quenched the two films, and PET-MAD relaxed them, and then, with every mass set to 25 u, melted the middle of the stack at 5000 K, held it at 3200 K for 4.5 ps, cooled it to 1400 K in 9 ps and then to 100 K, and relaxed it. r²SCAN in VASP at 420 eV (PAW, Γ point, dipole correction) then relaxed it for up to 12 steps, towards 0.12 eV/Å. Atoms tagged 0 stayed where the potentials put them, and those tagged 2 moved as one body. A threshold shift is the vacuum step of a blank, which is the same stack with a layer of HfO₂, less this stack's. The learned potential is poor for open 4f shells, so it melted Y in place of Gd, and only the DFT relaxation tells the two apart. There Gd is trivalent, with its 4f electrons held in the core, so their levels are left out of the gap. Our DFT code has no PAW file of Eu, Gd or Yb with 4f in the core, so VASP calculated these cells. The undoped ones are our DFT code's.", "check_against_measurements": "This method missed its check: for six elements, differences between mean shifts were 0.32 V off, where 0.25 was allowed and predicting no change gives 0.44. That supports a large change's direction, and not its size. The other quantities are unchecked. Measured with Al alone, in other stacks: +40 mV for each 10¹⁴/cm² (Suarez-Segovia et al., IEEE Electron Device Letters), and +0.12 V for 0.56 nm of its oxide (Zheng et al., IEEE Transactions on Electron Devices, 2022). Measured with Gd alone, in other stacks: about −0.35 V from a cap of unknown dose, though +0.11 V without the gate's silicon overlayer (Caraveo-Frescas et al., Applied Physics Letters, 2012).", "limits": "There is no silicon channel, gate metal or fixed charge, and the layer was put at the interface by hand. The potentials have no explicit long-range electrostatics. PET-MAD's energies favour large dipoles more than r²SCAN's do, so it probably exaggerates differences between layers. The slab's free faces can set its gap. The melt's height is fixed by an assumed volume for each oxide, which the added thickness mostly repeats.", "note": "This is one small glass. Its step scatters from glass to glass by 0.6 to 1.2 V, depending on the layer, so only the mean of many is a prediction. A state's shares are of its weight inside VASP's PAW spheres, and another division would give other shares.", "zero_of_the_shifts": "The blank only adds HfO₂ to HfO₂, which should shift nothing, yet its vacuum step lies 0.26 ± 0.05 V from that of the stack with no layer, for an unknown cause. So the zero of these shifts is unsure by about that much, and those from the blank were mostly more negative than the measured ones. This layer's mean shift is negative from the blank and positive from the stack with no layer, so the calculation doesn't show which way it moves a threshold.", "threshold_shift_of_all_cells_V": {"mean": -0.094, "standard_error": 0.076, "cells": 127, "mean_from_the_stack_with_no_layer": 0.171}, "r2SCAN": {"vacuum_step_hafnia_less_silica_eV": -1.39, "slab_gap_eV": 3.876, "highest_filled_state_shares": {"O": 0.97, "Si": 0.0, "Hf": 0.01, "Al": 0.01, "Gd": 0.01}, "lowest_empty_state_shares": {"O": 0.15, "Si": 0.0, "Hf": 0.85, "Al": 0.0, "Gd": 0.0}, "threshold_shift_V": -0.038, "largest_force_left_eV_per_angstrom": 0.097, "dopants": {"Al": {"effective_coordination_number": 4.29, "oxygen_bond_angstrom": 1.792, "share_of_its_oxygens_on_Si": 0.15, "share_of_its_oxygens_on_Hf": 0.8}, "Gd": {"effective_coordination_number": 4.72, "oxygen_bond_angstrom": 2.258, "share_of_its_oxygens_on_Si": 0.2, "share_of_its_oxygens_on_Hf": 0.7}}, "Si_O_Si_bridges": 46, "oxygens_on_one_Si": 4, "O_O_bonds": 0}, "structure_from_the_learned_potentials": {"cell_angstrom": [10.5, 10.5, 29.0], "elements": "O Si Si Si O O O Si O O O Si Si O Si O Si Si Si O Si O O Si O O O Si Si O O O O O Si O O Si O O Si O O O O Si O O Si O O O O Si O Si O O O Si Si O O Si O O O O O O O O O O O O O O O Hf O O O Hf O O O Hf O O Hf O Hf O O O O Hf O O O Hf O O Hf O O Hf Hf Hf O O O Hf O Hf O O O O O Hf Hf Hf Hf O O O Hf Hf O O Hf O O O Hf Hf Hf O Hf O O O O Al Al Al O O Gd Al O O Gd O Al O O O O O Al O", "tags": "00111100000110111001000110100110001110100111110011010100111110001101111012212111111212121221211121122221122121122121221212122111122212221121222111111111111111111111", "positions_angstrom": [[3.377, 3.662, 6.057], [4.443, 4.417, 7.041], [6.969, 6.351, 9.291], [3.487, 0.918, 12.597], [7.592, 6.512, 13.037], [1.081, 5.768, 11.901], [4.053, 10.207, 8.506], [3.452, 9.07, 7.503], [10.32, 10.194, 5.87], [0.429, 7.787, 7.154], [9.6, 4.135, 7.368], [3.684, 7.55, 11.768], [4.681, 10.008, 10.064], [0.727, 4.237, 5.413], [7.6, 4.902, 12.993], [3.817, 0.389, 11.118], [0.77, 7.352, 11.521], [1.226, 7.245, 8.502], [0.24, 4.218, 8.487], [3.396, 4.292, 12.75], [5.361, 7.169, 6.985], [0.87, 9.965, 8.325], [9.397, 2.346, 5.38], [8.155, 7.708, 12.047], [0.807, 1.245, 10.17], [4.699, 8.564, 6.599], [7.983, 2.087, 11.078], [9.644, 3.925, 5.782], [10.428, 0.563, 9.0], [2.14, 8.112, 12.036], [8.804, 0.341, 9.469], [4.219, 6.012, 6.918], [7.773, 5.666, 8.013], [6.551, 6.678, 5.993], [1.177, 2.356, 11.296], [4.81, 3.123, 10.861], [9.911, 3.659, 9.758], [0.819, 9.331, 6.825], [4.685, 1.953, 13.062], [2.749, 7.837, 8.34], [1.814, 3.294, 6.26], [7.697, 7.209, 10.488], [2.097, 1.756, 12.46], [3.124, 10.487, 13.845], [6.07, 4.277, 12.909], [2.464, 4.963, 11.555], [6.019, 4.172, 6.648], [0.948, 5.666, 8.598], [7.393, 1.182, 9.833], [6.235, 0.052, 10.085], [9.992, 1.498, 7.747], [9.814, 7.728, 12.118], [1.41, 1.772, 5.849], [5.475, 3.614, 9.489], [2.364, 9.515, 6.374], [7.235, 5.285, 6.503], [4.453, 7.253, 13.157], [1.952, 3.667, 10.693], [0.652, 7.723, 9.94], [9.114, 3.265, 11.116], [4.776, 3.453, 12.428], [4.112, 3.984, 8.566], [5.928, 7.349, 8.513], [10.37, 1.303, 6.166], [6.214, 5.019, 9.859], [10.316, 2.77, 12.09], [1.483, 3.366, 7.858], [7.628, 9.08, 12.729], [4.523, 8.521, 10.74], [6.532, 2.4, 9.023], [3.436, 6.12, 10.939], [8.346, 4.826, 5.387], [6.724, 1.395, 17.908], [3.355, 5.28, 21.803], [10.354, 0.029, 21.8], [10.438, 9.68, 18.024], [6.854, 7.808, 21.612], [5.192, 4.013, 19.236], [3.251, 6.43, 17.995], [3.272, 7.696, 19.516], [5.116, 6.999, 19.985], [1.538, 1.319, 19.762], [5.494, 10.222, 15.817], [10.355, 3.806, 23.188], [1.718, 9.03, 19.707], [8.603, 2.512, 23.56], [8.599, 1.29, 19.882], [1.604, 1.143, 22.082], [1.733, 10.382, 16.386], [5.104, 7.765, 23.568], [3.355, 3.805, 23.185], [3.829, 9.181, 18.191], [5.106, 1.142, 22.082], [10.331, 6.624, 17.971], [1.543, 6.544, 19.928], [8.562, 9.058, 19.613], [3.353, 2.554, 21.599], [8.29, 0.024, 18.211], [5.082, 1.54, 20.075], [1.608, 4.953, 23.619], [3.354, 0.027, 21.797], [8.604, 6.398, 22.1], [1.604, 2.512, 23.553], [8.157, 4.087, 16.74], [1.534, 5.231, 18.204], [8.605, 10.209, 23.616], [10.355, 5.282, 21.807], [6.969, 7.688, 19.486], [10.353, 9.062, 23.195], [2.167, 10.452, 18.348], [0.362, 1.343, 15.012], [5.104, 2.511, 23.554], [10.347, 2.558, 21.601], [8.699, 5.282, 18.243], [5.105, 4.952, 23.618], [10.373, 8.078, 19.427], [10.345, 7.809, 21.614], [8.602, 7.766, 23.574], [5.543, 3.574, 16.664], [6.853, 2.556, 21.6], [8.454, 3.819, 19.591], [8.604, 1.145, 22.085], [6.69, 2.671, 19.508], [5.107, 6.394, 22.096], [6.856, 3.804, 23.188], [8.66, 6.584, 19.959], [6.62, 9.096, 18.057], [10.368, 4.049, 17.974], [5.133, 1.65, 16.416], [3.354, 9.061, 23.192], [6.856, 5.281, 21.804], [1.606, 10.208, 23.613], [10.298, 2.612, 19.407], [5.103, 10.207, 23.614], [1.602, 7.766, 23.566], [8.606, 4.954, 23.62], [4.983, 5.458, 17.223], [3.497, 2.837, 19.406], [6.855, 9.06, 23.194], [3.148, 4.004, 17.604], [1.605, 6.395, 22.096], [6.855, 0.027, 21.8], [3.352, 7.805, 21.611], [3.239, 2.242, 15.426], [5.0, 7.447, 16.193], [5.18, 8.954, 17.003], [6.935, 3.86, 15.467], [2.844, 3.933, 15.808], [6.256, 5.509, 15.293], [3.62, 1.383, 17.959], [7.264, 10.434, 14.462], [10.418, 0.231, 16.422], [9.917, 1.581, 17.586], [8.701, 10.247, 16.099], [9.968, 3.279, 15.747], [1.652, 3.84, 19.672], [4.91, 6.49, 14.662], [8.409, 4.594, 11.628], [6.705, 2.018, 15.08], [3.788, 5.327, 15.42], [8.3, 4.085, 14.204], [6.84, 6.187, 18.083], [2.115, 0.91, 14.962], [1.205, 4.471, 15.89]]}, "structure_after_r2SCAN": {"cell_angstrom": [10.5, 10.5, 29.0], "elements": "O Si Si Si O O O Si O O O Si Si O Si O Si Si Si O Si O O Si O O O Si Si O O O O O Si O O Si O O Si O O O O Si O O Si O O O O Si O Si O O O Si Si O O Si O O O O O O O O O O O O O O O Hf O O O Hf O O O Hf O O Hf O Hf O O O O Hf O O O Hf O O Hf O O Hf Hf Hf O O O Hf O Hf O O O O O Hf Hf Hf Hf O O O Hf Hf O O Hf O O O Hf Hf Hf O Hf O O O O Al Al Al O O Gd Al O O Gd O Al O O O O O Al O", "tags": "00111100000110111001000110100110001110100111110011010100111110001101111012212111111212121221211121122221122121122121221212122111122212221121222111111111111111111111", "positions_angstrom": [[3.377, 3.662, 6.057], [4.443, 4.417, 7.041], [6.963, 6.338, 9.282], [3.452, 0.91, 12.56], [7.576, 6.524, 13.009], [1.076, 5.767, 11.892], [4.053, 10.207, 8.506], [3.452, 9.07, 7.503], [10.32, 10.194, 5.87], [0.429, 7.787, 7.154], [9.6, 4.135, 7.368], [3.671, 7.538, 11.712], [4.679, 10.017, 10.051], [0.727, 4.237, 5.413], [7.558, 4.914, 12.952], [3.796, 0.396, 11.082], [0.758, 7.348, 11.507], [1.226, 7.245, 8.502], [0.24, 4.218, 8.487], [3.383, 4.282, 12.68], [5.361, 7.169, 6.985], [0.87, 9.965, 8.325], [9.397, 2.346, 5.38], [8.151, 7.696, 12.0], [0.788, 1.244, 10.176], [4.699, 8.564, 6.599], [7.972, 2.098, 11.056], [9.644, 3.925, 5.782], [10.428, 0.563, 9.0], [2.135, 8.11, 11.992], [8.801, 0.342, 9.459], [4.219, 6.012, 6.918], [7.773, 5.666, 8.013], [6.551, 6.678, 5.993], [1.151, 2.369, 11.285], [4.817, 3.07, 10.819], [9.902, 3.654, 9.748], [0.819, 9.331, 6.825], [4.648, 1.942, 13.035], [2.749, 7.837, 8.34], [1.814, 3.294, 6.26], [7.718, 7.18, 10.456], [2.075, 1.771, 12.444], [3.071, 10.424, 13.755], [6.043, 4.273, 12.826], [2.448, 4.964, 11.505], [6.019, 4.172, 6.648], [0.948, 5.666, 8.598], [7.394, 1.184, 9.813], [6.227, 0.067, 10.072], [9.992, 1.498, 7.747], [9.808, 7.717, 12.117], [1.41, 1.772, 5.849], [5.483, 3.598, 9.466], [2.364, 9.515, 6.374], [7.235, 5.285, 6.503], [4.446, 7.202, 13.084], [1.922, 3.668, 10.654], [0.625, 7.723, 9.928], [9.093, 3.283, 11.104], [4.756, 3.429, 12.377], [4.112, 3.984, 8.566], [5.928, 7.349, 8.513], [10.37, 1.303, 6.166], [6.203, 5.009, 9.844], [10.294, 2.788, 12.086], [1.483, 3.366, 7.858], [7.598, 9.091, 12.581], [4.522, 8.529, 10.719], [6.548, 2.4, 8.982], [3.403, 6.122, 10.864], [8.346, 4.826, 5.387], [6.635, 1.274, 17.754], [3.251, 5.144, 21.624], [10.25, -0.107, 21.62], [10.336, 9.541, 17.875], [6.75, 7.671, 21.433], [5.115, 3.873, 19.099], [3.14, 6.309, 17.834], [3.161, 7.559, 19.346], [5.01, 6.867, 19.8], [1.44, 1.17, 19.628], [5.382, 10.152, 15.7], [10.251, 3.67, 23.009], [1.611, 8.882, 19.532], [8.499, 2.376, 23.381], [8.496, 1.144, 19.724], [1.5, 1.007, 21.903], [1.648, 10.277, 16.271], [4.999, 7.629, 23.389], [3.251, 3.668, 23.006], [3.727, 9.066, 18.066], [5.002, 1.006, 21.903], [10.222, 6.493, 17.823], [1.443, 6.405, 19.766], [8.471, 8.903, 19.442], [3.249, 2.417, 21.42], [8.189, -0.12, 18.08], [4.992, 1.409, 19.91], [1.504, 4.816, 23.44], [3.25, -0.11, 21.617], [8.5, 6.262, 21.92], [1.5, 2.376, 23.374], [8.055, 3.951, 16.654], [1.441, 5.091, 18.04], [8.501, 10.073, 23.437], [10.251, 5.146, 21.628], [6.867, 7.557, 19.325], [10.249, 8.926, 23.016], [2.077, 10.327, 18.218], [0.267, 1.218, 14.892], [5.0, 2.375, 23.375], [10.243, 2.421, 21.422], [8.608, 5.151, 18.133], [5.001, 4.815, 23.439], [10.278, 7.941, 19.257], [10.241, 7.673, 21.434], [8.498, 7.63, 23.395], [5.44, 3.486, 16.527], [6.749, 2.419, 21.421], [8.353, 3.675, 19.46], [8.5, 1.009, 21.906], [6.605, 2.534, 19.355], [5.002, 6.258, 21.917], [6.752, 3.668, 23.008], [8.553, 6.453, 19.81], [6.508, 8.994, 17.94], [10.259, 3.936, 17.865], [5.05, 1.566, 16.311], [3.25, 8.924, 23.012], [6.752, 5.144, 21.625], [1.502, 10.071, 23.434], [10.204, 2.48, 19.256], [4.999, 10.071, 23.435], [1.498, 7.63, 23.387], [8.502, 4.817, 23.441], [4.905, 5.36, 17.128], [3.411, 2.709, 19.255], [6.75, 8.924, 23.015], [3.099, 3.896, 17.493], [1.5, 6.259, 21.917], [6.751, -0.109, 21.62], [3.248, 7.669, 21.432], [3.131, 2.156, 15.326], [4.918, 7.362, 16.107], [5.076, 8.882, 16.884], [6.851, 3.774, 15.369], [2.79, 3.847, 15.706], [6.199, 5.432, 15.199], [3.526, 1.266, 17.813], [7.188, 10.379, 14.354], [10.328, 0.109, 16.304], [9.85, 1.462, 17.464], [8.606, 10.136, 16.001], [9.894, 3.192, 15.619], [1.562, 3.682, 19.492], [4.848, 6.411, 14.586], [8.392, 4.617, 11.595], [6.64, 1.96, 14.965], [3.732, 5.234, 15.312], [8.247, 4.051, 14.134], [6.757, 6.063, 17.946], [2.022, 0.818, 14.864], [1.156, 4.408, 15.852]]}, "run_times": ["melt and quench of 2 cells with the learned potential PET-MAD, 64 runs (164 atoms): 2,095 to 5,584 s each on 4 vCPUs (AMD EPYC, Intel Xeon).", "r²SCAN relaxation in VASP, 128 runs (164 atoms): 663 to 18,390 s each on 16 vCPUs (AMD EPYC, Intel Xeon).", "HSE06 single point in VASP, 4 runs (164 atoms): 1,049 to 1,639 s each on 16 vCPUs (AMD EPYC, Intel Xeon)."]}